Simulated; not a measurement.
{"what": "The passage of one Zr atom through monolayer GaS with no defect.", "series": ["Metals through monolayer GaS with no defect (the metal changes)", "Zr through openings in monolayer GaS (the opening changes)", "Zr through sheets with no defect (the sheet changes)"], "method": "Plane-wave PAW DFT in our DFT code, with a smooth cutoff about 360 eV, Gaussian smearing of 0.01 eV, a dipole correction and a search for lower electronic states at each minimum and top. Structures, and every value that names no other method, are from r²SCAN+rVV10 on Γ alone, at its own lattice constant. The values of HSE06+rVV10, rev-vdW-DF2, RPBE are single points at those structures, and not their own minima or saddles. HSE06's rVV10 has our DFT code's own fitted damping. RPBE has no dispersion. Each value under energies includes the change that r²SCAN+rVV10 gave on a Γ-centred 3×3 k-mesh. The periodic cell is neutral, with one guest, and the sheet free-standing, with no substrate, metal film or field. Energies are static, with no zero-point or thermal terms, and with collinear spin and no spin–orbit coupling.", "search": "The learned potential PET-MAD-S 1.6 proposed the structures: it dropped the atom on up to ten spots of each face (or of one, where they're alike) and put it at 16 random places in the sheet, all within 2.7 Å of the cell's middle, and relaxed 6 ways through, of which 2 had their minima relaxed in DFT. The minima and tops given here were then relaxed in r²SCAN+rVV10, with every atom free and the cell fixed, the tops by a climbing elastic band. The atom was also dropped on any of the usual sites that those lacked in r²SCAN+rVV10 itself. The path is the lowest over all those hops, which may be joined through copies by symmetry. Hops that looked far lower than the highest weren't climbed. No path was tried on which the atom stays behind in place of one of the sheet's, so a lower route may exist.", "lab_check": "The barriers are unchecked, as we found no measured one for a metal's passage through a known opening. Against related measurements, mostly on supported sheets or bulk crystals, r²SCAN+rVV10 missed two of our marks. Taking a top under the free atom's energy plus 0.3 eV as passable, it gave 4 of 5 reported outcomes (3 of them inferred with DFT's help), but not the only one that was blocked, Au at bilayer silica. For K on graphene it gave a binding 46% (0.46 eV) stronger, and a height just over 7% lower, than those on graphite, against marks of 25% and 7%. It met our marks on 6 bond lengths in graphene's holes (1.2% off on average; 4 are EXAFS fits of N-doped carbon powders) and on adatoms' sites and magnetism (5 of 6 right, but not Co's site).", "known_errors": "The search can miss a lower path or minimum. A second one, with other random starts and twice the effort, moved 5 of 58 random cases' barriers by over 0.1 eV: one down by 0.4 eV (53%), and four up by 8 to 14%. Another learned potential led DFT to a barrier over 0.1 eV lower in 2 of 27 (by 4 to 5%), and to such a deeper minimum in 1 of 28 (by 7% of its binding). Cells about twice as large moved 10 barriers by 0.05 eV on average (1.5% of their mean, but 45% of the smallest), and their binding energies by up to 7%, though the cases that depend most on the k-mesh weren't among them. In 4 cases VASP, on the same structures, differed by up to 0.02 eV in the barrier (at most 8%) and up to 0.13 eV in the binding energy (29% of that one).", "definitions": "A minimum counts if the guest has pulled none of the sheet's atoms from its place, or else only where no other was found. A landing is the lowest such one that an atom dropped from that side relaxed into, which can lie within the sheet, or at which the proposed paths stopped at over 2.8 Å from the middle on that side, if the way from there has the same top. A barrier is the path's top over that landing, so it leaves out the energy to get away again afterwards. The binding energy is the free atom's and the empty sheet's, less that of the deepest minimum that counts, which needn't lie on the path. A height is over the sheet's middle plane, as that lies about the atom. The solid metal is hcp Zr. An atom is out of its place if it has lost over half of its bonds or, except at a landing, if the guest has taken its site. Such exchanges weren't searched for, and can lie much deeper.", "doubts": ["Some of these results are doubtful; see the notes after them."], "empty_sheet": {"cell": "Ga32S32", "unstrained_lattice_constant_A": 3.577, "faces_are_alike": true, "widest_straight_channel_radius_to_the_nuclei_A": 2.06, "cell_moment_muB": {"r²SCAN+rVV10": 0.0, "HSE06+rVV10": 0.0, "rev-vdW-DF2": 0.0, "RPBE": 0.0}, "highest_filled_and_lowest_empty_level_from_the_upper_vacuum_eV": {"r²SCAN+rVV10": [-6.58, -3.68], "HSE06+rVV10": [-6.94, -3.62]}}, "free_atom_moment_muB": {"r²SCAN+rVV10": 4.0, "HSE06+rVV10": 4.0, "rev-vdW-DF2": 2.0, "RPBE": 2.0}, "outcome": "A trap lies on the path, out of which the atom has to climb about 2.8 eV in r²SCAN+rVV10, more than the barrier from above. In r²SCAN+rVV10 the cell's moment is 2 μB at the upper landing and 0 at the top, so the barrier assumes that the spin changes freely on the way.", "energies": {"barrier_from_above_eV": {"HSE06+rVV10": 0.89, "rev-vdW-DF2": 0.88, "RPBE": 1.15}, "binding_energy_eV": {"r²SCAN+rVV10": 3.01, "HSE06+rVV10": 3.27, "rev-vdW-DF2": 3.6, "RPBE": 2.95}, "top_over_the_free_atom_eV": {"HSE06+rVV10": -2.38, "rev-vdW-DF2": -2.72, "RPBE": -1.8}, "deepest_minimum_over_the_solid_metal_eV": {"r²SCAN+rVV10": 2.95}, "top_over_the_solid_metal_eV": {"r²SCAN+rVV10": 3.91}}, "top_of_the_path": {"nearest_neighbours_A": {"Ga": [2.51, 2.69, 2.7, 2.92], "S": [2.58, 2.72, 2.75, 2.83]}, "guest_hirshfeld_moment_muB": 0.0, "guest_bader_charge_e": 1.57, "sheet_bonds_opened": ["Ga–Ga from 2.44 to 3.10 Å", "Ga–S from 2.33 to 3.65 Å"], "largest_move_of_a_sheet_atom_A": 0.99, "cell_moment_muB": {"r²SCAN+rVV10": 0.0, "HSE06+rVV10": 0.0, "rev-vdW-DF2": 0.0, "RPBE": 0.0}, "highest_filled_and_lowest_empty_level_from_the_upper_vacuum_eV": {"r²SCAN+rVV10": [-5.04, -4.31], "HSE06+rVV10": [-5.24, -4.14]}, "energy_of_bending_the_sheet_alone_eV": 4.94}, "lower_minimum_with_an_atom_of_the_sheet_out_of_its_place": {"under_the_deepest_that_counts_eV": 1.75, "from_the_axis_A": 1.6, "nearest_neighbours_A": {"S": [2.36, 2.52, 2.58], "Ga": [2.62, 2.91, 3.11]}, "sheet_bonds_opened": ["Ga–S from 2.33 to 4.69 Å", "Ga–S from 2.33 to 3.87 Å", "Ga–S from 2.33 to 3.82 Å", "Ga–Ga from 2.44 to 4.17 Å", "Ga–S from 2.33 to 4.05 Å"], "sheet_bonds_made": ["Ga–Ga from 3.58 to 2.47 Å", "Ga–Ga from 4.33 to 2.39 Å", "Ga–Ga from 3.58 to 2.57 Å"]}, "structures": {"about": "Cartesian positions in Å, from r²SCAN+rVV10, of the guest and of 24 of the sheet's atoms about its way.", "cell": [[14.308, 0.0, 0.0], [-7.154, 12.391, 0.0], [0.0, 0.0, 19.0]], "empty": ["Ga 0.00 2.07 1.22", "Ga 0.00 2.07 -1.22", "S 1.79 1.03 2.29", "S 1.79 1.03 -2.29", "S 0.00 4.13 2.29", "S 0.00 4.13 -2.29", "Ga 1.79 -1.03 1.22", "Ga 1.79 -1.03 -1.22", "S 3.58 -2.07 2.29", "S 3.58 -2.07 -2.29", "Ga 3.58 2.07 1.22", "Ga 3.58 2.07 -1.22", "S -3.58 -2.07 2.29", "S -3.58 -2.07 -2.29", "Ga -3.58 2.07 1.22", "Ga -3.58 2.07 -1.22", "S -1.79 1.03 2.29", "S -1.79 1.03 -2.29", "Ga 0.00 -4.13 1.22", "Ga 0.00 -4.13 -1.22", "Ga -1.79 -1.03 1.22", "Ga -1.79 -1.03 -1.22", "S 0.00 -2.07 2.29", "S 0.00 -2.06 -2.29"], "top_of_the_path": ["Zr -0.62 0.52 0.73", "Ga -0.43 2.82 1.70", "Ga 0.48 2.08 -1.17", "S 1.67 1.04 2.10", "S 2.00 1.00 -2.70", "S 0.00 4.65 2.80", "S 0.02 4.09 -2.27", "Ga 1.87 -0.99 0.95", "Ga 1.84 -0.98 -1.53", "S 3.51 -1.99 2.17", "S 3.66 -2.13 -2.40", "Ga 3.46 2.07 1.06", "Ga 3.63 2.00 -1.38", "S -3.62 -2.13 2.34", "S -3.71 -2.17 -2.50", "Ga -3.54 2.05 1.57", "Ga -3.50 1.96 -0.88", "S -1.87 1.21 2.88", "S -1.64 0.87 -1.80", "Ga -0.11 -4.07 1.06", "Ga 0.07 -4.18 -1.36", "Ga -1.98 -1.81 0.83", "Ga -1.80 -1.44 -1.51", "S -0.01 -1.91 2.07", "S 0.10 -2.17 -2.57"]}, "notes_on_the_results": {"doubts": ["At the landing from above the guest has pulled one of the sheet's atoms from its place, so the opening has changed."]}, "run_times": ["relaxation with r²SCAN+rVV10 in our DFT code (4 atoms): 8 s on 8 vCPUs (AMD EPYC).", "starting structures, relaxed by the learned potential PET-MAD-S 1.6 (64 atoms): 28 s on 4 vCPUs (AMD EPYC).", "r²SCAN+rVV10 relaxations in our DFT code, with searches for lower electronic states, 19 runs (64 to 65 atoms): 24 to 1,032 s each on 16 vCPUs (AMD EPYC, Intel Xeon).", "a search for resting places and paths, by the learned potential PET-MAD-S 1.6 (65 atoms): 1,772 s on 8 vCPUs (AMD EPYC).", "r²SCAN+rVV10 climbing elastic band in our DFT code, with a search for lower electronic states at its top, 9 runs (65 atoms): 345 to 2,061 s each on 16 vCPUs (AMD EPYC, Intel Xeon).", "single points in our DFT code, with searches for lower electronic states, by r²SCAN+rVV10, rev-vdW-DF2, RPBE, 4 runs (1 to 65 atoms): 46 to 1,048 s each on 16 vCPUs (AMD EPYC, Intel Xeon).", "HSE06+rVV10 single point in our DFT code, started from r²SCAN+rVV10's, with searches for lower electronic states, 3 runs (1 to 65 atoms): 21 to 24 s each on one H100.", "single points in our DFT code, with searches for lower electronic states, by r²SCAN+rVV10 (64 atoms): 114 s on 16 vCPUs (Intel Xeon).", "r²SCAN+rVV10 single points of the free atom in our DFT code, from 2 starts of its spin, with searches for lower electronic states (1 atoms): 91 s on 8 vCPUs (AMD EPYC).", "rev-vdW-DF2 single points of the free atom in our DFT code, from 2 starts of its spin, with searches for lower electronic states (1 atoms): 201 s on 8 vCPUs (Intel Xeon).", "RPBE single points of the free atom in our DFT code, from 2 starts of its spin, with searches for lower electronic states (1 atoms): 61 s on 8 vCPUs (AMD EPYC).", "HSE06+rVV10 single points of the free atom in our DFT code, from 2 starts of its spin, with searches for lower electronic states (1 atoms): 559 s on 8 vCPUs (Intel Xeon).", "HSE06+rVV10 single point in our DFT code, started from r²SCAN+rVV10's, with searches for lower electronic states (64 atoms): 24 s on one H200.", "r²SCAN+rVV10 relaxation of the solid metal in our DFT code (2 atoms): 34 s on 8 vCPUs (Intel Xeon)."]}